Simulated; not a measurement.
{"series": "Guests in place of Co at the Σ3 (111) twin boundary of CoSi (B20)", "what_changes": "the guest", "about": "These values are gathered from the members' own records, and the series may have further members that aren't given here. A pair of members is compared in the methods that have both. The methods disagree on it if two put it in opposite orders, each by more than any stated margin, and it's otherwise too close to tell if one is within that margin. Signs are counted likewise. A percentage is null where the mean size is within the margin. Agreement between methods doesn't show that they're right.", "quantities": [{"quantity": "segregation energy, in eV: the guest's lowest form at the boundary less its lowest in the bulk, so negative where it's bound", "methods_and_checks": [{"for": ["Al in place of Co", "Si in place of Co", "P in place of Co", "S in place of Co", "Cl in place of Co"], "about": "A guest is kept to its named sort of site, in the bulk too, though it may prefer another. In our tests on 6 cases in conducting compounds, twice the area moved the lowest segregation energy by 0.03 eV on average (3% of the mean size, and at most 0.05 eV), and the change in the work of separation by 0.02 eV on average (2% of the mean size, and at most 0.03 eV). Harder searches on other potentials found a form over 0.05 eV lower, in the bulk or at the boundary, in 1 of 20 random cases, and on the faces in 1 of 20. The wider cells were of NiAl, RuAl and TiN, the searches were in those, ZrN and TaN, and neither had a silicide or an antisite. The perfect crystal's energy, from which a segregation energy counts, is corrected to a cell of 432 sites, by r²SCAN's change there, in every method. Too few measurements could be compared to pass or fail our segregation energies in conducting compounds. Against the only one, a loosely measured free energy in NiAl, r²SCAN bound the guest too strongly, by 438% of the measured size."}, {"for": ["Mn in place of Co", "Cu in place of Co"], "about": "A guest is kept to its named sort of site, in the bulk too, though it may prefer another. In our tests on 6 cases in conducting compounds, twice the area moved the lowest segregation energy by 0.03 eV on average (3% of the mean size, and at most 0.05 eV), and the change in the work of separation by 0.02 eV on average (2% of the mean size, and at most 0.03 eV). Harder searches on other potentials found a form over 0.05 eV lower, in the bulk or at the boundary, in 1 of 20 random cases, and on the faces in 1 of 20. The wider cells were of NiAl, RuAl and TiN, the searches were in those, ZrN and TaN, and neither had a silicide or an antisite. Too few measurements could be compared to pass or fail our segregation energies in conducting compounds. Against the only one, a loosely measured free energy in NiAl, r²SCAN bound the guest too strongly, by 438% of the measured size."}], "members": [{"member": "Al in place of Co"}, {"member": "Si in place of Co"}, {"member": "P in place of Co"}, {"member": "S in place of Co"}, {"member": "Cl in place of Co"}, {"member": "Mn in place of Co"}, {"member": "Cu in place of Co"}]}, {"quantity": "change in the ideal work of separation, in eV for each guest, when the boundary is parted into two free faces, with the guest in its lowest form on or just under either face", "methods_and_checks": ["A guest is kept to its named sort of site, in the bulk too, though it may prefer another. In our tests on 6 cases in conducting compounds, twice the area moved the lowest segregation energy by 0.03 eV on average (3% of the mean size, and at most 0.05 eV), and the change in the work of separation by 0.02 eV on average (2% of the mean size, and at most 0.03 eV). Harder searches on other potentials found a form over 0.05 eV lower, in the bulk or at the boundary, in 1 of 20 random cases, and on the faces in 1 of 20. The wider cells were of NiAl, RuAl and TiN, the searches were in those, ZrN and TaN, and neither had a silicide or an antisite. Too few measurements could be compared to pass or fail our changes to cohesion in conducting compounds. r²SCAN had the right sign for 0 of 2 guests that mechanical tests find to strengthen NiAl's boundaries, or for 2 of 2 with the guest left where the cut finds it. No other compound was checked."], "members": [{"member": "Al in place of Co"}, {"member": "Si in place of Co"}, {"member": "S in place of Co"}, {"member": "Cl in place of Co"}, {"member": "Mn in place of Co"}, {"member": "Cu in place of Co"}]}]}